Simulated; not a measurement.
{"formula": "Sc4Mg3", "space_group": "I4/mmm", "property": "electric field gradients and quadrupole couplings", "method": {"name": "r²SCAN", "program": "dft", "known_error": "In our tests on 74 crystals, none a known magnet or with a U, 83 quadrupole couplings lay typically 10% from the measured ones, but small ones can be far off, and in four salts with nearly degenerate d orbitals Fe's Mössbauer splittings were mostly 1.6 to 3 times too large."}, "notes": ["The gradients are for atoms at rest. Vzz is the tensor's principal value of largest size. A coupling is the size of eQVzz/h, for the isotope's tabulated quadrupole moment Q (Stone, IAEA, INDC(NDS)-0833, 2021). A site's number counts its element's sites in the structure's order.", "The gradients are those of the magnetic state, whose order, uneven filling of the orbitals or slight distortion can give a site a gradient or an asymmetry that the structure's symmetry forbids. Where it makes a site's atoms differ, the largest is given. An NQR line leaves out the hyperfine field of that order, which would split it.", "The remaining notes are on the crystal's structure and ground state.", "r²SCAN can give a metal moments that are too large, or that the real one lacks, and can choose the wrong order."], "caution": "Some of these results are doubtful; see the notes after them.", "values": {"sites": {"Sc1": {"Vzz_1e21_V_per_m2": 0.11, "asymmetry": 0.0, "Vzz_axis": "along c", "isotope": "45Sc", "quadrupole_coupling_size_MHz": 0.569, "highest_NQR_line_MHz": 0.122}, "Sc2": {"Vzz_1e21_V_per_m2": 0.53, "asymmetry": 0.0, "Vzz_axis": "along c", "isotope": "45Sc", "quadrupole_coupling_size_MHz": 2.8, "highest_NQR_line_MHz": 0.601}, "Mg1": {"Vzz_1e21_V_per_m2": -0.57, "asymmetry": 0.0, "isotope": "25Mg", "quadrupole_coupling_size_MHz": 2.74, "highest_NQR_line_MHz": 0.823}, "Mg2": {"Vzz_1e21_V_per_m2": -0.09, "asymmetry": 0.0, "isotope": "25Mg", "quadrupole_coupling_size_MHz": 0.422, "highest_NQR_line_MHz": 0.127}}}, "structure": {"cell": {"a": 3.275, "c": 31.203}, "sites": [["Sc", "4e", 0, 0, 0.1435], ["Sc", "4e", 0, 0, 0.4281], ["Mg", "2a", 0, 0, 0], ["Mg", "4e", 0, 0, 0.2837]], "relaxed_in": "r²SCAN", "starting_structure": "a calculated one from the Alexandria database"}, "ground_state": {"method": "r²SCAN", "program": "dft", "energy_above_hull_meV_per_atom": 0, "magnetic_order": "antiferromagnetic", "kind_of_order_is_decided_in_this_method": false}, "notes_on_the_results": {"notes": ["At Sc1, a coarser mesh of k-points changes the gradient by 25%.", "At Mg1 and Mg2, a coarser mesh of k-points may change the gradient by up to a quarter, or by 0.04 × 10²¹ V/m² where it is small.", "The remaining notes are on the crystal's structure and ground state.", "The magnetic order is undecided, since the lowest states are too close to rank with confidence."]}, "run_times": {"this_property": ["r²SCAN single point with electric field gradients, 2 runs (14 atoms, spin-polarised): 18 s (256 k-points) and 39 s (578 k-points) on 16 vCPUs (AMD EPYC)."]}}